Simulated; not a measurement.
{"material": "amorphous Ti₅₁Nb₃₉Si₁₀ oxide", "nominal_atomic_percent": {"Nb": 12.21, "O": 68.7, "Si": 3.13, "Ti": 15.96}, "how_its_cells_were_made": "The learned potential PET-MAD-S 1.6 cooled 6 melts of about 98 atoms (starting temperature 3200 to 3600 K) at 70 to 79 K/ps, with its pressure corrected to DFT's, to 45% of their starting temperature, and then to 300 K in a few ps. VASP, in r²SCAN+rVV10 without spin, then relaxed each glass's atoms and volume at 0 K. Springs kept the hot anions from pairing. So fast a quench leaves more disorder than a real glass has, and the composition may really crystallise or unmix.", "cell": "Number 4 of 6. One cell's values scatter about the glass's.", "atoms_in_the_cell": {"Nb": 12, "O": 66, "Si": 3, "Ti": 15}, "structure": {"method": "A learned potential's quench, last relaxed in r²SCAN+rVV10 by our DFT code.", "cubic_cell_side_angstrom": 10.644, "positions_angstrom": {"Nb": [[8.0, 6.05, 3.82], [9.22, 7.43, 8.07], [3.85, 0.58, 3.51], [0.55, 10.52, 4.61], [6.3, 2.5, 9.95], [2.95, 9.32, 8.58], [0.9, 4.44, 6.93], [0.27, 4.58, 10.19], [9.38, 9.67, 10.25], [5.13, 10.21, 0.64], [9.52, 3.15, 4.04], [1.49, 7.39, 5.78]], "O": [[9.17, 6.27, 2.2], [1.69, 2.76, 7.52], [8.19, 8.73, 9.16], [6.88, 5.85, 10.58], [6.28, 0.62, 10.1], [2.73, 1.93, 2.81], [0.25, 3.72, 5.29], [3.49, 3.08, 5.31], [5.31, 3.81, 3.45], [4.23, 9.65, 2.46], [2.56, 8.18, 7.14], [4.52, 1.63, 7.48], [1.35, 1.12, 5.63], [2.14, 10.05, 3.67], [5.13, 1.22, 1.8], [5.27, 6.87, 7.12], [10.18, 9.57, 3.01], [5.91, 9.28, 5.57], [6.66, 7.17, 4.69], [2.08, 0.27, 8.11], [5.5, 1.29, 4.2], [9.93, 4.14, 7.82], [0.93, 5.87, 0.83], [2.5, 7.95, 9.81], [7.93, 1.82, 3.25], [3.39, 7.88, 4.74], [8.5, 8.33, 6.6], [0.06, 6.61, 6.84], [2.1, 5.59, 5.94], [8.63, 4.99, 5.26], [6.58, 6.02, 2.37], [1.45, 8.24, 1.6], [2.86, 4.68, 3.27], [8.1, 5.92, 7.89], [7.45, 9.64, 3.3], [0.47, 9.06, 5.76], [4.25, 5.75, 10.52], [3.61, 10.26, 10.38], [8.92, 10.56, 5.27], [3.77, 0.27, 5.52], [8.19, 4.18, 3.02], [0.35, 2.69, 9.75], [4.71, 9.6, 8.02], [9.06, 7.63, 4.17], [6.34, 4.35, 6.63], [8.59, 2.5, 5.86], [7.44, 3.13, 8.66], [1.68, 5.01, 8.81], [1.15, 7.27, 3.8], [0.18, 3.64, 2.67], [9.65, 0.9, 7.68], [4.02, 7.09, 2.15], [9.21, 4.22, 0.24], [0.05, 8.56, 8.98], [8.52, 0.06, 0.98], [5.8, 8.46, 0.53], [7.08, 0.61, 7.01], [4.54, 5.48, 5.26], [0.18, 0.2, 10.04], [9.86, 8.27, 0.75], [6.81, 3.21, 0.99], [2.19, 3.78, 0.44], [10.18, 6.28, 9.51], [4.56, 3.02, 9.9], [10.23, 1.36, 3.64], [4.03, 4.65, 7.88]], "Si": [[5.05, 5.27, 6.85], [4.02, 4.26, 4.31], [8.56, 0.99, 6.47]], "Ti": [[0.52, 1.34, 8.64], [2.98, 1.8, 6.5], [6.22, 2.36, 2.85], [8.09, 4.26, 7.15], [1.93, 3.52, 2.23], [7.84, 4.96, 1.12], [0.85, 7.47, 10.49], [3.41, 4.5, 9.64], [5.48, 6.69, 0.96], [10.37, 7.73, 2.61], [5.04, 7.63, 5.49], [2.82, 8.16, 2.85], [5.33, 0.17, 6.75], [7.74, 8.88, 5.02], [8.71, 0.15, 2.8]]}}, "density": {"method": "The volume that VASP's r²SCAN+rVV10 gave after the learned potential's quench.", "known_error": "It was 4% from the measured density (root mean square) in 45 oxide glasses and dense films.", "g_per_cm3": 4.09}, "thermal_conductivity": {"method": "Calculated by the harmonic theory of Allen and Feldman, in r²SCAN+rVV10 without spin, by our plane-wave PAW DFT code. That relaxed the cell's atoms again at its volume, to 0.003 eV/Å, and found its force constants by perturbation theory, at 500 eV and Γ. They were interpolated to 4×4×4 wavevectors, with the long-ranged forces of the Born charges. A mode's diffusivity sums its couplings to the others by the heat flux, and we gave that sum's delta function a Gaussian's standard deviation of 1.2 meV, which is four spacings of the lower half of the modes. The modes have Bose–Einstein statistics, and the structure is frozen at every temperature. Anharmonicity, the long free paths of sound waves, any electrons' heat and a film's interfaces are left out.", "known_error": "It usually reads low, and it failed its check on films. For about 55 bulk oxide glasses at room temperature, it gave a median 0.8 of the measured value, and 0.65 to 1.1 for eight in ten. About a quarter of those were measured as diffusivities, which we multiplied by our own heat capacities. For 19 oxide and nitride films the median was 0.8 too, but that range was 0.5 to 1.6, and it predicted the changes between one laboratory's films no better than assuming none. In–Zn and In–Ga–Zn oxides read 0.45 to 0.75, and no oxide of Hf or Zr could be checked. Other temperatures are nearly unchecked, and the cold values can be much lower still, as Si₃N₄'s was at 100 K.", "cautions": ["Some of these results are doubtful; see the notes after them."], "at_300_k_w_per_m_k": 0.98, "along_x_y_and_z_at_300_k_w_per_m_k": [1.0, 0.951, 0.99], "by_temperature_w_per_m_k": {"100 K": 0.485, "150 K": 0.676, "200 K": 0.812, "250 K": 0.909, "300 K": 0.98, "400 K": 1.07, "500 K": 1.12, "600 K": 1.16}, "notes_on_the_results": {"cautions": ["In this cell, some interpolated modes away from Γ are imaginary, and are left out."]}}, "dielectric_response": {"method": "Perturbation theory in r²SCAN+rVV10 by our DFT code, on a shifted 2×2×2 mesh, with the ions' part from the harmonic modes at Γ. One soft mode can dominate that part in a cell.", "known_error": "These weren't themselves checked against measurements. In 356 oxide cells both constants were a median 2% above those of a method in VASP, whose static constant erred by about 25% against measured oxides. That one was 1.6 to 1.8 times too high for five of nine films with much La or Zr, and only 0.4 to 0.6 of the four highest measured constants, those of Nb₂O₅, SrTa₂O₆, LaLuO₃ and a bismuth borate.", "electronic_dielectric_constant": 4.92, "static_dielectric_constant": 29.1, "mean_born_charges_e": {"Nb": 6.37, "O": -2.55, "Si": 4.14, "Ti": 5.29}}, "run_times": ["r²SCAN+rVV10 relaxation, perturbation theory with a field and Allen–Feldman sums in our DFT code (96 atoms): 470 s on 16 vCPUs (AMD EPYC)."]}